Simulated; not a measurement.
{"formula": "RbAg2Pb2F7", "space_group": "Immm", "property": "band gap", "method": {"name": "HSE06, without phonons or spin–orbit coupling, but for the values that name the coupling", "program": "dft", "known_error": "In our tests on 80 compounds of Cu or Ag, HSE06 missed the measured gap by 0.35 eV on average, and was usually too narrow."}, "notes": ["HSE06's band edges were sought on its k-mesh, at points where the ground state's bands lie at or near their edges, and where its own levels pointed to a narrower gap. So a place that symmetry doesn't fix is usually taken from those bands, and is only rough.", "The change that spin–orbit coupling makes to the gap is from HSE06 made self-consistent with it.", "In our tests on five halides of Tl or Pb, HSE06's gap with the coupling was 0.4 to 1.0 eV narrower than the measured one.", "Coordinates of k are in the reciprocal axes of the conventional cell."], "values": {"band_gap_eV": 2.77, "gap_type": "indirect", "valence_top_at": "near k = (0.51, 0.36, 0)", "conduction_bottom_at": "Γ", "least_direct_gap_eV": 4.28, "least_direct_gap_at": "Γ", "band_gap_with_spin_orbit_eV": 2.71, "least_direct_gap_with_spin_orbit_eV": 4.19}, "structure": {"cell": {"a": 4.574, "b": 4.73, "c": 19.832}, "sites": [["Rb", "2a", 0, 0, 0], ["Ag", "4j", 0.5, 0, 0.2252], ["Pb", "4i", 0, 0, 0.3852], ["F", "2c", 0.5, 0.5, 0], ["F", "4i", 0, 0, 0.2338], ["F", "4j", 0.5, 0, 0.0946], ["F", "4j", 0.5, 0, 0.4118]], "relaxed_in": "r²SCAN", "starting_structure": "a calculated one from the Alexandria database"}, "ground_state": {"method": "r²SCAN", "program": "dft", "energy_above_hull_meV_per_atom": 49, "band_gap_eV": 1.67, "band_gap_with_spin_orbit_eV": 1.61, "magnetic_order": "none"}, "run_times": {"this_property": ["HSE06 single point with band energies, 2 runs (12 atoms): 20 s (64 k-points, bands at 4 k-points) and 27 s (25 k-points, bands at 1 k-point) on 16 vCPUs (Intel Xeon).", "HSE06+SOC single point with band energies (12 atoms, 25 k-points, bands at 1 k-point): 70 s on 16 vCPUs (Intel Xeon).", "Together these used 31 vCPU-minutes."]}}